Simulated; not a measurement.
{"formula": "YScRuAg", "space_group": "P4mm", "property": "relaxed structure and formation energy", "method": {"name": "r²SCAN", "program": "dft", "known_error": "On alloys and other crystals with few anions or none in our tests, it missed measured formation enthalpies by 0.05 eV per atom and volumes by 1.5% on average. Its competing phases and elements may have used any of our builds. Put on one zero, their energies agreed within 0.13 meV per atom in nine of ten, but about one magnetic run in fifty ended in another state."}, "notes": ["A learned potential took the relaxation's first steps, and DFT finished it. No distortion of lower symmetry was looked for, except any that an order of spins or orbitals brings, so the crystal may be unstable against one.", "The hull is built from a list of measured and predicted phases of these elements, in the same method. Most of those were relaxed by a learned potential and then loosely by DFT, which in a few left the potential's cell as it was.", "In our tests the cohesive energies of 22 transition metals missed by 0.4 eV per atom on average, and a compound carries its elements' errors in proportion.", "The states at the Fermi level are averaged over about 0.1 eV.", "Our list of phases has no other structure of this formula, so none was compared."], "structure": {"cell": {"a": 3.334, "c": 7.166}, "sites": [["Y", "1a", 0, 0, 0], ["Sc", "1a", 0, 0, 0.4461], ["Ru", "1b", 0.5, 0.5, 0.2443], ["Ag", "1b", 0.5, 0.5, 0.6989]], "relaxed_in": "r²SCAN", "before_relaxation": {"source": "a calculated one from the Alexandria database", "space_group": "P4mm", "cell": {"a": 3.331, "c": 7.318}, "sites": [["Y", "1a", 0, 0, 0], ["Sc", "1a", 0, 0, 0.4416], ["Ru", "1b", 0.5, 0.5, 0.242], ["Ag", "1b", 0.5, 0.5, 0.6982]]}}, "values": {"formation_energy_eV_per_atom": -0.447, "energy_above_hull_meV_per_atom": 17, "cohesive_energy_eV_per_atom": 4.78, "band_gap_eV": 0.0, "states_at_fermi_level_per_eV_per_atom": 0.53, "unenhanced_sommerfeld_coefficient_mJ_per_K2_per_mol_of_atoms": 1.24, "density_g_per_cm3": 7.15, "volume_Å3_per_atom": 19.91, "magnetic_order": "none", "dimensions_of_bonding": 3, "is_polar": true, "nearest_neighbours_Å": {"Sc–Ru": 2.77, "Y–Ru": 2.94, "Sc–Ag": 2.97}, "neighbours": {"Y": "4 Ru at 2.94 Å, 4 Ag at 3.20 Å, 1 Sc at 3.20 Å and 4 Y at 3.33 Å", "Sc": "4 Ru at 2.77 Å, 4 Ag at 2.97 Å, 1 Y at 3.20 Å and 4 Sc at 3.33 Å", "Ru": "4 Sc at 2.77 Å, 4 Y at 2.94 Å and 1 Ag at 3.26 Å", "Ag": "4 Sc at 2.97 Å, 4 Y at 3.20 Å, 1 Ru at 3.26 Å and 4 Ag at 3.33 Å"}, "shortest_distances_of_other_pairs_Å": {"Ru–Ru": 3.33}, "lowest_mixture_of_other_formulas": [{"formula": "Sc3Ru2Ag", "space_group": "P4/mmm", "share_of_atoms": 0.5, "formation_energy_eV_per_atom": -0.557, "structure_is_from": "Alexandria"}, {"formula": "Y2RuAg", "space_group": "P4/mmm", "share_of_atoms": 0.333, "formation_energy_eV_per_atom": -0.395, "structure_is_from": "OQMD"}, {"formula": "YAg", "space_group": "Pm-3m", "share_of_atoms": 0.167, "formation_energy_eV_per_atom": -0.323, "structure_is_from": "the Materials Project"}], "energy_above_that_mixture_meV_per_atom": 17}, "notes_on_the_results": {"notes": ["The formation energy is relative to hcp Y (ferromagnetic in r²SCAN, unlike the real metal; the moments lower that metal by about 40 meV per Y atom), hcp Sc (ferromagnetic in r²SCAN, unlike the real metal; the moments lower that metal by about 40 meV per Sc atom), hcp Ru and fcc Ag.", "No lower state came from starting with parallel or opposed spins."]}, "run_times": {"relaxation_and_ground_state": ["The learned potential PET-MAD, first guess at the structure, which DFT may not use (4 atoms): 12 s on 4 vCPUs (AMD EPYC).", "r²SCAN single point, 11 runs: from 7 s (4 atoms, 384 k-points, light settings) to 22 s (8 atoms, 192 k-points, spin-polarised, light settings) on 4 vCPUs (AMD EPYC), summing to 2.3 min.", "r²SCAN relaxation (4 atoms, 486 k-points, 6 steps): 17 s on 4 vCPUs (AMD EPYC).", "r²SCAN relaxation (4 atoms, 2,700 k-points, 6 steps): 19 s on 16 vCPUs (AMD EPYC).", "r²SCAN single point with band energies (4 atoms, 576 k-points, bands at 256 k-points): 14 s on 4 vCPUs (AMD EPYC).", "Together these used 17 vCPU-minutes."]}}